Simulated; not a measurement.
{"formula": "CsKCdH4", "space_group": "Cmcm", "property": "refractive index and optical absorption", "method": {"name": "r²SCAN by independent particles, moved to HSE06's gap, without excitons, local fields, phonons or spin–orbit coupling", "program": "dft", "known_error": "In our tests on 54 crystals with direct gaps over 1.2 eV, it missed the refractive index measured below the gap by 3% on average, while Abbe numbers were about a quarter too high, and absorption near the edge was often only half the measured."}, "notes": ["The onsets share the error of HSE06's gap. In our tests on 150 semiconductors to which it gave 1 to 4 eV, HSE06 missed the measured gap by 0.3 eV on average, and was up to about 1 eV too narrow in ionic ones.", "Coordinates of k are in the reciprocal axes of the conventional cell.", "The remaining notes are on the crystal's structure and ground state.", "The gap in r²SCAN is typically 20 to 30% too narrow, by our tests."], "values": {"refractive_index_at_long_wavelengths": 1.71, "electronic_permittivity": 2.94, "refractive_index_at_589_nm": 1.76, "refractive_index_at_589_nm_by_polarisation": {"along a": 1.76, "along b": 1.77, "along c": 1.75}, "birefringence_at_long_wavelengths": 0.02, "birefringence_at_589_nm": 0.021, "abbe_number": 21, "onset_of_direct_absorption_at_1_per_μm_eV": 4.39, "onset_above_band_gap_eV": 0.65, "onset_of_direct_absorption_at_10_per_μm_eV": 5.13, "direct_absorption_at_589_nm_per_μm": 0, "efficiency_of_an_ideal_solar_cell_0.5_μm_thick_by_direct_absorption_percent": 0.0}, "structure": {"cell": {"a": 6.407, "b": 11.141, "c": 8.608}, "sites": [["Cs", "4c", 0, 0.3191, 0.25], ["K", "4a", 0, 0, 0], ["Cd", "4c", 0, 0.664, 0.25], ["H", "8f", 0, 0.2352, 0.5832], ["H", "8g", 0.2346, 0.5669, 0.25]], "relaxed_in": "r²SCAN", "starting_structure": "a calculated one from the Alexandria database"}, "ground_state": {"method": "r²SCAN", "program": "dft", "energy_above_hull_meV_per_atom": 23, "magnetic_order": "none"}, "notes_on_the_results": {"notes": ["Every transition is moved up by 0.60 eV, which makes the least direct gap 3.89 eV, as in HSE06. The band gap in HSE06 is 3.75 eV, and without phonons nothing is absorbed between the two.", "The transition across r²SCAN's least direct gap, at the zone-boundary point k = (0, 1, 0), is forbidden or nearly so: its Kane energy 2|p|²/m is under 0.01 eV. The first transition at that point whose mean Kane energy is 1 eV or more lies 0.88 eV higher.", "Direct absorption that is under 1 per μm, but can still matter in a thick piece, begins at the least direct gap of 3.89 eV.", "Some polarisation reaches 1 per μm at 4.36 eV, and at 5.17 eV all of them do, a spread of 0.81 eV. By axis, it is first reached at 5.17 eV along a, 4.36 eV along b and 4.58 eV along c.", "Up to 11 eV, the mean ε₂, smoothed by 0.1 eV, has peaks of 5.7 at 6.0 eV and 1.9 at 8.9 eV."]}, "run_times": {"this_property": ["HSE06 single point with band energies (14 atoms, 3×3×3 k-mesh, bands at 2 k-points): 16 s on 16 vCPUs (Intel Xeon).", "r²SCAN single point with independent-particle optics (14 atoms, 72 k-points, 36-point k-mesh for the optics, 100 bands, k·p interpolation between the k-points): 73 s on 4 vCPUs (Intel Xeon).", "r²SCAN single point with independent-particle optics (14 atoms, 72 k-points, 1 k-point for the optics, 27 empty bands): 20 s on 4 vCPUs (Intel Xeon).", "Together these used 10 vCPU-minutes."]}}